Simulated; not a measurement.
{"formula": "FeRh5Al4", "space_group": "P4/mmm", "property": "relaxed structure and formation energy", "method": {"name": "r²SCAN", "program": "dft", "known_error": "On magnetic metals in our tests, it missed measured formation enthalpies by 0.08 eV per atom and volumes by 2% on average. Its competing phases and elements may have used any of our builds. Put on one zero, their energies agreed within 0.13 meV per atom in nine of ten, but about one magnetic run in fifty ended in another state."}, "notes": ["A learned potential took the relaxation's first steps, and DFT finished it. No distortion of lower symmetry was looked for, except any that an order of spins or orbitals brings, so the crystal may be unstable against one.", "The hull is built from a list of measured and predicted phases of these elements, in the same method. Most of those were relaxed by a learned potential and then loosely by DFT, which in a few left the potential's cell as it was.", "In our tests the cohesive energies of 22 transition metals missed by 0.4 eV per atom on average, and a compound carries its elements' errors in proportion.", "The states at the Fermi level are averaged over about 0.1 eV.", "A label such as Rh1 counts that element's sites, in the structure's order.", "The formation energy is relative to ferromagnetic bcc Fe, fcc Rh and fcc Al.", "Our list of phases has no other structure of this formula, so none was compared.", "r²SCAN puts the magnetic metals Cr, Fe and Co too low in energy beside many of their compounds, so one that has been made can seem unstable, most of all where that element is among its competing phases. In our tests, the formation energies of CoSb, Co₂P, Zr₂Co, HfCo₂, FeGe, FeSi and Cr₃Si lay about 0.1 to 0.2 eV per atom above measured ones, but those of Pt's alloys with Cr or Fe (CrPt₃, FePt, FePt₃ and Fe₃Pt) lay about as far below.", "r²SCAN can give a metal moments that are too large, or that the real one lacks, and can choose the wrong order."], "values": {"formation_energy_eV_per_atom": -0.983, "energy_above_hull_meV_per_atom": 10, "cohesive_energy_eV_per_atom": 5.61, "band_gap_eV": 0.0, "states_at_fermi_level_per_eV_per_atom": 0.27, "unenhanced_sommerfeld_coefficient_mJ_per_K2_per_mol_of_atoms": 0.63, "density_g_per_cm3": 8.51, "volume_Å3_per_atom": 13.24, "magnetic_order": "ferromagnetic", "kind_of_order_is_decided_in_this_method": true, "net_moment_μB_per_formula_unit": 4.33, "dimensions_of_bonding": 3, "is_polar": false, "nearest_neighbours_Å": {"Rh–Al": 2.56, "Fe–Rh": 2.6}, "neighbours": {"Fe": "8 Rh at 2.60 Å, 4 Fe at 2.98 Å and 2 Al at 2.99 Å", "Rh1": "8 Al at 2.58 Å and 6 Rh (2 at 2.97 and 4 at 2.98 Å)", "Rh2": "4 Al at 2.56 Å, 4 Fe at 2.60 Å and 6 Rh (5 at 2.98 and 1 at 3.05 Å)", "Rh3": "8 Al (4 at 2.57 and 4 at 2.59 Å) and 6 Rh (1 at 2.97 and 5 at 2.98 Å)", "Al1": "8 Rh (4 at 2.56 and 4 at 2.59 Å), 5 Al (4 at 2.98 and 1 at 2.99 Å) and 1 Fe at 2.99 Å", "Al2": "8 Rh (4 at 2.57 and 4 at 2.58 Å) and 6 Al (4 at 2.98 and 2 at 2.99 Å)"}, "lowest_mixture_of_other_formulas": [{"formula": "FeRh4Al3", "space_group": "Im-3m", "share_of_atoms": 0.8, "formation_energy_eV_per_atom": -0.949, "structure_is_from": "our own calculations"}, {"formula": "RhAl", "space_group": "Pm-3m", "share_of_atoms": 0.2, "formation_energy_eV_per_atom": -1.167, "structure_is_from": "the Materials Project"}], "energy_above_that_mixture_meV_per_atom": 10}, "structure": {"cell": {"a": 2.976, "c": 14.947}, "sites": [["Fe", "1a", 0, 0, 0], ["Rh", "1d", 0.5, 0.5, 0.5], ["Rh", "2h", 0.5, 0.5, 0.102], ["Rh", "2h", 0.5, 0.5, 0.3013], ["Al", "2g", 0, 0, 0.1997], ["Al", "2g", 0, 0, 0.4]], "relaxed_in": "r²SCAN", "before_relaxation": {"source": "a calculated one from the Alexandria database", "space_group": "P4/mmm", "cell": {"a": 2.989, "c": 15.152}, "sites": [["Fe", "1a", 0, 0, 0], ["Rh", "1d", 0.5, 0.5, 0.5], ["Rh", "2h", 0.5, 0.5, 0.1035], ["Rh", "2h", 0.5, 0.5, 0.3019], ["Al", "2g", 0, 0, 0.1994], ["Al", "2g", 0, 0, 0.3999]]}}, "notes_on_the_results": {"notes": ["The relaxed crystal is itself among the listed phases, one from Alexandria."]}, "run_times": {"relaxation_and_ground_state": ["The learned potential PET-OMat, first guess at the structure, which DFT may not use (10 atoms): 19 s on 4 vCPUs (AMD EPYC).", "r²SCAN single point (10 atoms, 64 k-points, spin-polarised): 10 s on 4 vCPUs (AMD EPYC).", "r²SCAN relaxation (10 atoms, 324 k-points, spin-polarised, 6 steps): 14 s on 16 vCPUs (AMD EPYC).", "r²SCAN single point, 7 runs (10 atoms): from 9 s (507 k-points, light settings) to 28 s (676 k-points, spin-polarised) on 4 vCPUs (AMD EPYC), summing to 1.9 min.", "r²SCAN single point, 8 runs (spin-polarised): from 10 s (20 atoms, 196 k-points, light settings) to 44 s (40 atoms, 128 k-points, light settings) on 16 vCPUs (AMD EPYC), summing to 2.9 min.", "r²SCAN relaxation, 2 runs (spin-polarised, 4 steps): 16 s (10 atoms, 676 k-points) and 24 s (20 atoms, 338 k-points) on 16 vCPUs (AMD EPYC).", "r²SCAN single point with band energies (10 atoms, 676 k-points, bands at 169 k-points, spin-polarised): 20 s on 16 vCPUs (AMD EPYC).", "Together these used 75 vCPU-minutes."]}}